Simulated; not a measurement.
{"formula": "Y2Ir9B6", "space_group": "P6/mmm", "property": "electric field gradients and quadrupole couplings", "method": {"name": "r²SCAN", "program": "dft", "known_error": "These runs use's own PAW data, which differ from the ground state's."}, "notes": ["The gradients are for atoms at rest. Vzz is the tensor's principal value of largest size. A coupling is the size of eQVzz/h, for the isotope's tabulated quadrupole moment Q (Stone, IAEA, INDC(NDS)-0833, 2021). A site's number counts its element's sites in the structure's order.", "Spin–orbit coupling is left out, which can move the gradients at and beside Ir. In our tests it moved some heavy elements' by next to nothing, and Bi's in Bi₂Se₃ by over half."], "caution": "Some of these results are doubtful; see the notes after them.", "values": {"sites": {"Y": {"Vzz_1e21_V_per_m2": 7.58, "asymmetry": 0.0}, "Ir1": {"Vzz_1e21_V_per_m2": 6.73, "asymmetry": 0.16, "Vzz_axis": "at right angles to c", "isotope": "191Ir", "quadrupole_coupling_size_MHz": 133, "highest_NQR_line_MHz": 66.6}, "Ir2": {"Vzz_1e21_V_per_m2": 13.7, "asymmetry": 0.45, "Vzz_axis": "at right angles to c", "isotope": "191Ir", "quadrupole_coupling_size_MHz": 271, "highest_NQR_line_MHz": 140}, "B1": {"Vzz_1e21_V_per_m2": 0.21, "asymmetry": 0.0, "isotope": "11B", "quadrupole_coupling_size_MHz": 0.205, "highest_NQR_line_MHz": 0.103}, "B2": {"Vzz_1e21_V_per_m2": 0.18, "asymmetry": 0.0, "isotope": "11B", "quadrupole_coupling_size_MHz": 0.18, "highest_NQR_line_MHz": 0.09}}}, "structure": {"cell": {"a": 5.61, "c": 8.595}, "sites": [["Y", "2e", 0, 0, 0.2019], ["Ir", "3f", 0.5, 0, 0], ["Ir", "6i", 0.5, 0, 0.3361], ["B", "2d", "1/3", "2/3", 0.5], ["B", "4h", "1/3", "2/3", 0.1676]], "relaxed_in": "r²SCAN", "starting_structure": "a calculated one from the Open Quantum Materials Database"}, "ground_state": {"method": "r²SCAN", "program": "dft", "energy_above_hull_meV_per_atom": 0, "magnetic_order": "none"}, "notes_on_the_results": {"notes": ["At Ir1, a coarser mesh of k-points changes the gradient by 6%.", "By Löwdin's projections in the DFT code, Ir1's d orbitals hold 7.87 electrons, and dxy + dx²−y² − (dxz + dyz)/2 − dz² is −0.43, with z along the axis of Vzz; Ir2's d orbitals hold 7.88 electrons, and dxy + dx²−y² − (dxz + dyz)/2 − dz² is −0.47, with z along the axis of Vzz. These counts move charge from anions to cations, so they compare only between sites with like neighbours, and to about 0.03 electron. A positive imbalance makes Vzz more positive, but uneven p orbitals, which aren't counted, often outweigh it.", "The gradient at Ir1 and Ir2 is less sure than the known error says.", "At Y, B1 and B2, a coarser mesh of k-points may change the gradient by up to a quarter, or by 0.04 × 10²¹ V/m² where it is small."]}, "run_times": {"this_property": ["r²SCAN single point with electric field gradients (17 atoms, 1,152 k-points): 72 s on 4 vCPUs (Intel Xeon).", "r²SCAN single point with electric field gradients on a coarser k-mesh as a check (17 atoms, 486 k-points): 57 s on 4 vCPUs (Intel Xeon).", "r²SCAN single point (17 atoms, 486 k-points): 30 s on 4 vCPUs (AMD EPYC).", "Together these used 11 vCPU-minutes."]}}